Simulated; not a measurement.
{"film": "amorphous In–Ga–Zn oxide (In:Ga:Zn = 2:1:1)", "defect": "one H in an oxygen vacancy", "method": "Plane-wave PAW DFT in VASP 6.6.1, with the potentials In_d, Ga_d_GW, Zn, O and H, at 450 eV, in a periodic amorphous cell of about 72 metal atoms, made self-consistent at the one k-point (¼, ¼, ¼). Each run begins with a rough one in PBEsol, which in a charged cell gives a BRMIX warning, as it starts from neutral atoms. Every run is a single point at a structure that r²SCAN relaxed in our DFT code, in a cell that a learned potential had quenched. A defect's structure is a minimum from a search about one site. It needn't be the lowest there, nor its charge the stable one. The cell has one defect for about 100 O, and a uniform background cancels any charge. Its O are matched to the perfect film's by the least movement, which also names any vacant site, and a distance from the defect is from the nearest of that site and its H. r²SCAN and LAK are meta-GGAs, and HSE06 is a screened hybrid. A quadrupole coupling, as NMR sees it, is C_Q = eQV_zz/h, where V_zz is the largest principal value in size of the electric field gradient at the nucleus, with the atoms at rest and no spin. η is that tensor's asymmetry, from 0 to 1, and near 1 the sign of C_Q means little. Q is 2.85783 for ²H, −25.58 for ¹⁷O, 772 for ¹¹⁵In, 107 for ⁷¹Ga and 122 for ⁶⁷Zn, in mb (Pyykkö, Mol. Phys. 116, 1328, 2018), the last good to 8%. The cores are frozen, so their polarisation is left out. The atoms described are any H, any hydroxyl's O, the nearest metal to any H on metal and, where electrons are trapped, the nearby metal or pair of metals whose spheres gain most s electrons in r²SCAN. Beside an H, those must also match the metals that hold the electrons in our DFT code. If that leaves no O or no metal, the most changed one is added, which is that within 4 Å whose 1s level the defect moves most, up or down. In, Ga and Zn count as bonded to O within 2.65, 2.35 and 2.5 Å, and to H within 2.45, 2.2 and 2.25, and H to O within 1.3.", "film's_making": "The film is modelled by 8 cubic, periodic and stoichiometric cells of 171 atoms, with no surface and no hydrogen of their own. A learned potential cooled each from a melt, at 10 K/ps from 1,900 to 700 K, at no pressure. r²SCAN relaxed the cells to zero pressure, though a cube keeps a shear stress of about 1 GPa, and aged them: it put a vacancy (neutral, and +2) or a proton at each O, or a hydride beside each metal atom, relaxed, undid that and relaxed again, and kept any form that was over 0.04 eV lower with no O–O or metal–metal bond. A wider search can still find lower ones. A sputtered or ALD film isn't made so, and its structure may differ.", "known_errors": "Against PySCF's r²SCAN with all electrons in 11 small molecules, the gradients at In, Ga and Zn were on average 10 to 12% too small with the usual potentials, and 2 to 4% with semicore ones, which free the next s and p shells. With either they were about 4% too small at O, and 3% too large at H. In four cells of amorphous InGaZnO₄, semicore potentials raised In's by 10%, Ga's by 9% and Zn's by 4%. No value here is corrected for that. In five defects' cells with the usual potentials, a cutoff of 600 eV or four k-points moved an element's in r²SCAN by under 1% on average. No larger cell was tried, and no second code has repeated a film.", "lab_check": "Against seven measured couplings of Zn, Ga and O in crystalline oxides and hydroxides, r²SCAN's median miss was 20%, which misses our bar of 15%, LAK's 20% and HSE06's 18%. r²SCAN's were 20 to 26% too small at three Ga, 43% at the one Zn, and up to 17% too large at three O. With semicore potentials, which we tried afterwards, its median miss was 18%. We found none at In or H, or in a film.", "series": "Quadrupole couplings: single H atoms in oxygen vacancies in amorphous In–Ga–Zn oxide (In:Ga:Zn = 2:1:1)", "cell": {"name": "cell 5, site 77", "atoms_with_no_defect": "In36 Ga18 Zn18 O99", "side_Å": 13.19, "film's_density_g/cm³": 6.1}, "charge": "+1", "hydrogen_is": "H on metal", "metals_about_the_vacant_site_in_the_perfect_film": "In2Zn2", "atoms_within_4_Å_of_the_defect_or_described_below,_by_their_numbers_in_this_cell,_xyz_in_Å": "the vacant site: 0.08 0.08 -0.19; H 170: 0.00 0.00 0.00; Zn 68: 1.47 -1.05 0.68; In 24: -0.02 1.49 1.51; In 13: -1.89 -0.62 -0.92; Zn 60: 0.57 0.89 -2.49; O 93: -1.31 0.77 -2.40; O 151: 1.76 0.33 2.17; O 143: -1.08 2.72 0.09; O 158: -1.51 0.33 2.50; O 124: 1.54 -2.48 -0.54; O 96: 0.29 -1.97 2.30; O 119: 1.53 2.32 -1.82; O 130: -2.25 -2.20 0.38; O 84: 3.26 -0.29 -0.31; Zn 57: -1.68 -1.73 2.22; O 83: -3.17 0.97 -0.13; O 74: 1.65 2.94 0.82; O 111: 1.76 -0.41 -3.18; In 25: 3.11 1.81 -0.33; O 157: -1.38 -2.36 -2.34; In 10: -2.54 2.46 -1.56; Ga 48: 1.24 -0.89 3.52; In 3: 0.40 3.93 -0.88; In 5: 3.06 -1.91 -1.91", "nuclei": [{"nucleus": "²H of atom 170", "is": "an H on metal", "neighbours_(and_how_many_O_each_metal_has)": "Zn at 1.93 Å (4 O), In at 2.12 Å (5 O), In at 2.19 Å (5 O); nearest O at 2.81 and 2.84 Å", "C_Q_MHz": {"r²SCAN": -0.021, "LAK": -0.022, "HSE06": -0.022}, "η": {"r²SCAN": 0.55, "LAK": 0.57, "HSE06": 0.57}}, {"nucleus": "¹⁷O of atom 93", "is": "the most changed O within 4 Å", "neighbours_(and_how_many_O_each_metal_has)": "Zn at 1.89 Å (3 O), Zn at 2.00 Å (4 O), In at 2.11 Å (5 O), In at 2.26 Å (6 O)", "from_the_defect_Å": 2.7, "in_the_perfect_film": "Zn at 1.95 Å (4 O), Zn at 1.97 Å (4 O), In at 2.13 Å (6 O), In at 2.21 Å (6 O)", "moved_from_there_Å": 0.06, "in_the_perfect_film_in_r²SCAN": {"C_Q_MHz": 0.94, "η": 0.47}, "C_Q_MHz": {"r²SCAN": 2.09, "LAK": 1.97, "HSE06": 2.16}, "η": {"r²SCAN": 0.54, "LAK": 0.56, "HSE06": 0.51}}, {"nucleus": "⁶⁷Zn of atom 68", "is": "the nearest metal to an H on metal", "neighbours": "O at 1.88, 2.04, 2.18 and 2.21 Å; H at 1.93 Å; nearest metal Ga at 2.85 Å", "from_the_defect_Å": 1.93, "in_the_perfect_film": "O at 1.88, 1.99, 2.06, 2.23 and 2.27 Å; nearest metal Ga at 2.85 Å", "moved_from_there_Å": 0.03, "in_the_perfect_film_in_r²SCAN": {"C_Q_MHz": -25.0, "η": 0.23}, "C_Q_MHz": {"r²SCAN": -32.1, "LAK": -32.4, "HSE06": -33.2}, "η": {"r²SCAN": 0.9, "LAK": 0.9, "HSE06": 0.85}}], "other_atoms_within_4_Å": {"columns": "the atom (and its neighbours), its distance from the defect in Å, C_Q in MHz in the perfect film in r²SCAN, the same here in r²SCAN, LAK and HSE06, and η here in r²SCAN", "rows": ["In 24 (5 O and 1 H, was 6 O) 2.12 -135 -104 -103 -111 0.16", "In 13 (5 O and 1 H, was 6 O) 2.19 -225 -261 -262 -280 0.63", "Zn 60 (3 O, was 4 O) 2.49 17.3 58.5 59.5 58.8 0.07", "O 151 (InGaZn2) 2.81 1.90 -1.80 -1.67 -1.96 0.94", "O 143 (In4) 2.90 1.71 2.05 1.95 2.12 0.66", "O 158 (In2Zn2) 2.94 1.62 -1.98 -1.88 -2.11 0.83", "O 124 (InGaZn) 2.96 3.66 3.50 3.24 3.70 0.57", "O 96 (InGaZn2) 3.05 1.24 -1.03 -1.01 -1.07 0.66", "O 119 (In3Zn) 3.13 1.60 1.41 1.36 1.41 0.09", "O 130 (In2Zn2) 3.17 0.90 1.23 1.12 1.28 0.84", "O 84 (In2Zn2) 3.20 -4.35 -3.97 -3.71 -4.18 0.34", "Zn 57 (4 O) 3.28 12.7 14.0 14.3 14.2 0.47", "O 83 (In3) 3.32 3.79 4.33 4.13 4.54 0.45", "O 74 (In3Ga) 3.42 -3.43 -3.43 -3.27 -3.53 0.17", "O 111 (In2GaZn) 3.46 -3.98 -3.53 -3.40 -3.61 0.67", "In 25 (5 O) 3.50 -156 -157 -155 -169 0.80", "O 157 (In3Zn) 3.56 -3.16 -2.97 -2.83 -3.14 0.34", "In 10 (6 O) 3.80 -85 -92 -91 -98 0.59", "Ga 48 (4 O) 3.83 -18.2 -19.7 -19.8 -20.5 0.87", "In 3 (6 O) 3.92 -242 -241 -240 -255 0.84", "In 5 (6 O) 3.98 209 203 200 213 0.73"]}, "run_times": ["r²SCAN ground state, with core levels and field gradients, in VASP, 2 runs (171 atoms): 874 to 950 s each on 16 vCPUs (AMD EPYC).", "LAK ground state, with core levels and field gradients, in VASP (171 atoms): 930 s on 16 vCPUs (Intel Xeon).", "HSE06 ground state, with core levels and field gradients, in VASP (171 atoms): 3,814 s on 16 vCPUs (AMD EPYC)."]}